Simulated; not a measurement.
{"formula": "PbO", "space_group": "P4/nmm", "property": "the electronic and static permittivities, Born charges and optical vibrations at Γ", "method": {"name": "the dielectric response, starting from the crystal as relaxed in PBE+D3", "program": "our DFT code", "run_in": "PBE+D3", "as_run": ["Our DFT code calculated the response to a field and the vibrations at Γ by perturbation theory in PBE+D3, for the relaxed crystal."], "by_quantity": ["birefringence: PBE+D3, of the electrons alone, at long wavelengths; in size", "refractive index: PBE+D3, of the electrons alone, at long wavelengths"], "in_general": "Perturbation theory gives the electronic permittivity and, except in most magnets, the Born charges. Where it can't take the ground state's functional, another stands in. Harmonic vibrations give the ions' part. Against measurements, r²SCAN's electronic permittivity was typically 5% off (HSE06's 2%), at worst 31% high or 66% low, and the top frequency 3%. Across 120 crystals, r²SCAN's static permittivity was typically 4% off below 20, and 21% above. Our DFT code gives the electrons' response and force constants. A repeat uses VASP. Our own scripts take slopes where runs give only forces or Berry phases, impose symmetry and sum rules, find the modes, and apply Gonze and Lee's formulas."}, "notes": ["Our DFT code calculated the response to a field and the vibrations at Γ by perturbation theory in PBE+D3, for the relaxed crystal."], "structure": {"origin_choice": 2, "cell": {"a": 4.035, "c": 4.994}, "sites": [["Pb", "2c", 0.25, 0.25, 0.2377], ["O", "2a", 0.75, 0.25, 0]], "relaxed_in": "PBE+D3", "starting_structure": "a measured one from the Crystallography Open Database"}, "values": {"electronic_permittivity": 6.57, "static_permittivity": 17.1, "refractive_index": 2.564, "birefringence": 0.139, "lowest_optical_vibration_at_Γ_in_cm⁻¹": 81, "highest_vibration_at_Γ_without_the_longitudinal_shift_in_cm⁻¹": 395, "highest_vibration_at_Γ_with_the_longitudinal_shift_in_cm⁻¹": 458}, "notes_on_the_results": {"notes": ["Electronic permittivity ε∞, with the ions held: 6.81 in the plane of a and b and 6.10 along c, with a mean of 6.57. Well below the gap and above the vibrations, the mean gives a refractive index of 2.564, and the birefringence is 0.139, with the lower index for a field along c.", "Born charges in e, as means over directions: Pb +2.87 (principal values +2.23, +3.19 and +3.19), O −2.87 (principal values −3.19, −3.19 and −2.23).", "Static permittivity, with the ions free and the cell held: 21.2 in the plane of a and b and 8.94 along c, with a mean of 17.1. Of the 10.5 that the ions add to the mean, 9.58 comes from the vibration at 240 cm⁻¹ (kinetic energy 93% O) and 0.95 from that at 378 cm⁻¹ (93% O). The polar vibrations' mean frequency, weighted by what each adds and taken over inverse squares, is 247 cm⁻¹.", "Optical vibrations at Γ, without the longitudinal shift, in cm⁻¹: 81 (×2), 143, 240* (×2), 330, 378*, 395 (×2). Those marked * are infrared-active. The lowest one's kinetic energy is 100% Pb, and the highest one's 100% O. With the field that a long polar wave brings, the highest frequency in any direction is 458 cm⁻¹, and that vibration's kinetic energy is 93% O."]}, "run_times": {"this_calculation": ["Our DFT code, PBE+D3 DFPT Γ-point phonons, permittivity and Born charges with their ground state (4 atoms, 192 k-points, 384-point k-mesh for the field's response in a reduced basis, 1,440-point k-mesh for the sum of the electric susceptibility): 29 s on 4 vCPUs (AMD EPYC)."]}}